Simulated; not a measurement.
{"formula": "RhSbAs", "space_group": "P2_1/c", "property": "electronic permittivity and Born charges", "method": {"name": "HSE06 perturbation theory, with the ions held, on the structure from r²SCAN", "program": "dft", "known_error": "In our tests of HSE06 on 19 crystals without moments, the electronic permittivity was typically 2% from the measured one, and at worst 35% too low."}, "notes": ["The structure's stability wasn't tested in HSE06.", "The values leave out spin–orbit coupling."], "caution": "Some of these results are doubtful; see the notes after them.", "structure": {"cell": {"a": 6.384, "b": 6.352, "c": 6.433, "beta": 114.83}, "sites": [["Rh", "4e", 0.2152, 0.008, 0.2062], ["Sb", "4e", 0.3445, 0.6285, 0.134], ["As", "4e", 0.1524, 0.1368, 0.8252]], "relaxed_in": "r²SCAN", "starting_structure": "a calculated one from the Materials Project"}, "values": {"electronic_permittivity": null, "refractive_index": null, "principal_refractive_indices": null, "birefringence": null, "reflectance_below_the_gap": null, "electronic_polarisability_Å3_per_formula_unit": null, "electronic_permittivity_tensor": null, "born_charges_e": null}, "ground_state": {"method": "r²SCAN", "program": "dft", "energy_above_hull_meV_per_atom": 0, "magnetic_order": "none"}, "notes_on_the_results": {"notes": ["The numbers that follow are only as calculated, and are too unsure to count as results. The response to a field didn't converge with the k-points of our usual mesh, and no finer one was run.", "Electronic permittivity ε∞, with the ions held: 21.46 along b, and from 19.26 to 19.68 in the plane of a and c, with a mean of 20.13. Well below the gap and above the vibrations, the mean gives a refractive index of 4.487, and the birefringence is 0.244.", "Born charges in e, as means over directions: Rh −5.22 (principal values −6.06, −5.40 and −4.18), Sb +2.85 (principal values +2.28, +2.95 and +3.33), As +2.37 (principal values +1.48, +2.57 and +3.05).", "Where the gap without exact exchange is narrow or closed, as it is here, HSE06's electronic permittivity can be far off.", "The remaining notes are on the crystal's structure and ground state.", "In r²SCAN, a gap as narrow as this crystal's is often half the real one, or less."]}, "run_times": {"this_property": ["HSE06 single point (12 atoms, 32 k-points): 31 s on 16 vCPUs (Intel Xeon).", "HSE06 DFPT permittivity and Born charges with their ground state (12 atoms, 32 k-points): 21 min on 16 vCPUs (Intel Xeon).", "Together these used 5.6 vCPU-hours."]}}